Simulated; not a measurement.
{"formula": "Na2TeO3", "space_group": "P2_1/c", "property": "effective masses", "method": {"name": "r²SCAN without spin–orbit coupling or phonons, as the bare bands' conductivity masses, averaged over each edge's carriers at 300 K", "program": "The DFT code and BoltzTraP2 26.3.1", "known_error": "In our tests against HSE06 with spin–orbit coupling, r²SCAN's mean masses were 8% off for the electrons of 12 semiconductors and 13% off for the holes of nine, which were mostly too light."}, "notes": ["A carrier's mass is the harmonic mean over directions.", "The distance to the next band is the least at one k-point, among the states within 0.1 eV of the edge.", "Spin–orbit coupling on its heavy atoms can change the masses markedly.", "Coordinates of k are in the reciprocal axes of the conventional cell.", "The remaining notes are on the crystal's structure and ground state.", "The gap in r²SCAN is typically 20 to 30% too narrow, by our tests."], "caution": "The crystal's structure or ground state is in some doubt; see the notes after the results.", "values": {"electron_mass_mₑ": 1.2, "electron_masses_by_direction_mₑ": {"at 18° from the normal to the bc plane": 0.72, "along b": 1.9, "at 18° from c": 2.0}, "electron_density_of_states_mass_mₑ": 1.9, "effective_density_of_conduction_states_at_300_K_per_cm3": 6.4e+19, "conduction_bottom_at": "near k = (0.5, 0.12, 0)", "distance_to_the_next_conduction_band_eV": 0.0, "hole_mass_mₑ": 1.2, "hole_masses_by_direction_mₑ": {"at 4° from a": 0.96, "along b": 1.4, "at 4° from the normal to the ab plane": 1.5}, "hole_density_of_states_mass_mₑ": 1.8, "effective_density_of_valence_states_at_300_K_per_cm3": 6.2e+19, "valence_top_at": "near k = (0.48, 0, −0.21)", "distance_to_the_next_valence_band_eV": 0.17}, "structure": {"cell": {"a": 4.937, "b": 10.231, "c": 6.84, "beta": 91.95}, "sites": [["Na", "4e", 0.2435, 0.2468, 0.4051], ["Na", "4e", 0.2549, 0.5866, 0.8589], ["Te", "4e", 0.2387, 0.5825, 0.3327], ["O", "4e", 0.14, 0.0954, 0.1501], ["O", "4e", 0.2511, 0.0631, 0.6645], ["O", "4e", 0.2719, 0.7164, 0.145]], "relaxed_in": "r²SCAN", "starting_structure": "a measured one from the Crystallography Open Database"}, "ground_state": {"method": "r²SCAN", "program": "dft", "energy_above_hull_meV_per_atom": 0, "magnetic_order": "none"}, "notes_on_the_results": {"notes": ["The remaining notes are on the crystal's structure and ground state.", "Learned potentials relaxed some other structures of this formula and put them higher, and DFT didn't calculate them, so one may still be lower."]}, "run_times": {"this_property": ["r²SCAN single point with band energies, 6 runs (24 atoms, 36 k-points): from 12 s (bands at 54 k-points) to 24 s (bands at 320 k-points) on 16 vCPUs (AMD EPYC), summing to 1.9 min.", "r²SCAN single point with band energies (24 atoms, 36 k-points, bands at 2 k-points): 17 s on 4 vCPUs (AMD EPYC).", "BoltzTraP2, band interpolation and Boltzmann transport (24 atoms, 7 bands, 617 irreducible k-points): 25 s on 4 vCPUs (AMD EPYC).", "Together these used 33 vCPU-minutes."]}}